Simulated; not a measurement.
{"formula": "Cr2RuSe4", "space_group": "P-1", "property": "magnetic ordering temperature, exchange couplings and magnons", "method": {"name": "r²SCAN linear response, with a classical Monte Carlo", "program": "The DFT code and UppASD 6.0.2"}, "notes": ["The spins are turned slightly, with all the electrons free to relax, and the energy is mapped on E = −Σ J e·e over pairs of unit vectors, so a positive J favours parallel spins.", "The Curie–Weiss temperature is much rougher than an ordering temperature, and can have the wrong sign where couplings compete.", "A coupling's neighbours are the number of such pairs that an atom of its first site has, on average.", "With the same couplings, quantum spins S would have mean-field and Curie–Weiss temperatures (S + 1)/S times as large as these classical ones.", "An element's sites are numbered as they come in the structure.", "The remaining notes are on the crystal's structure and ground state.", "r²SCAN can choose the wrong magnetic order, or give one to a crystal that really has none."], "caution": "Some of these results are doubtful; see the notes after them.", "structure": {"cell": {"a": 6.679, "b": 6.687, "c": 6.516, "alpha": 93.64, "beta": 93.17, "gamma": 93.17}, "sites": [["Cr", "2i", 0.0915, 0.2827, 0.4469], ["Cr", "2i", 0.2836, 0.9556, 0.5979], ["Ru", "2i", 0.0484, 0.9141, 0.2468], ["Se", "2i", 0.1219, 0.7837, 0.8764], ["Se", "2i", 0.2279, 0.6325, 0.3863], ["Se", "2i", 0.2774, 0.2817, 0.7811], ["Se", "2i", 0.368, 0.1268, 0.2759]], "relaxed_in": "r²SCAN", "starting_structure": "a guess, made by putting other elements into another crystal's structure, and relaxing or resizing it with learned potentials"}, "values": {"neel_temperature_K": 311, "mean_field_temperature_K": 974, "curie_weiss_temperature_K": -881, "model_keeps_the_order": true, "magnon_bandwidth_meV": 322, "fastest_magnon_speed_km_per_s": 66, "slowest_magnon_speed_km_per_s": 30, "mean_spins_with_what_they_induce_μB": {"Cr1": 1.77, "Cr2": 1.78}, "chief_couplings": [{"pair": "Cr1–Cr2", "distance_Å": 2.8, "neighbours": 1, "spins": "opposed", "J_meV": -111.9}, {"pair": "Cr1–Cr2", "distance_Å": 2.88, "neighbours": 1, "spins": "opposed", "J_meV": -94.4}, {"pair": "Cr1–Cr2", "distance_Å": 4.57, "neighbours": 1, "spins": "parallel", "J_meV": 10.1}, {"pair": "Cr1–Cr2", "distance_Å": 6.05, "neighbours": 1, "spins": "opposed", "J_meV": -19.1}, {"pair": "Cr2–Cr2", "distance_Å": 3.26, "neighbours": 1, "spins": "opposed", "J_meV": -21.0}, {"pair": "Cr2–Cr2", "distance_Å": 4.02, "neighbours": 1, "spins": "parallel", "J_meV": 0.01}, {"pair": "Cr1–Cr1", "distance_Å": 3.26, "neighbours": 1, "spins": "opposed", "J_meV": -25.7}, {"pair": "Cr1–Cr1", "distance_Å": 4.02, "neighbours": 1, "spins": "parallel", "J_meV": 9.6}, {"pair": "Cr1–Cr1", "distance_Å": 6.75, "neighbours": 1, "spins": "parallel", "J_meV": -9.3}, {"pair": "Cr1–Cr1", "distance_Å": 6.75, "neighbours": 1, "spins": "opposed", "J_meV": 0.6}]}, "ground_state": {"method": "r²SCAN", "program": "dft", "energy_above_hull_meV_per_atom": 106, "magnetic_order": "antiferromagnetic"}, "notes_on_the_results": {"notes": ["In this calculation it is an insulator, with a gap of 0.22 eV. That is judged on a k-mesh, between whose points so narrow a gap may close.", "All of one atom's couplings add up to: Cr1 +258, Cr2 +245 meV. In such a sum each counts as positive where it favours this order. The model fades them out between 7 and 14 Å, and each sum is of the faded ones, though the chief couplings are given whole. In the model, parallel spins lie 240 meV per spin above this order, with the structure held.", "In the model this order is stable against every small turn, so no spiral, canting or other order lies lower.", "The magnons are from linear spin-wave theory without anisotropy. The highest magnons lie above this calculation's gap of about 0.22 eV, though the theory assumes that they lie far below the electrons' own excitations. So their bandwidth may be far too high.", "The response is on a k-mesh of 48 points, with a smearing of 0.05 eV.", "For Cr, Mn, Fe and Ni, r²SCAN's couplings are usually too strong (judging by Alaei et al., arXiv:2504.15764). Classical spins order too low, which partly hides that in the temperature.", "The remaining notes are on the crystal's structure and ground state.", "Calculated moments can open a gap as narrow as this crystal's in one that is really a metal, as r²SCAN's do in TaSe₂, though a real gap may also be wider."]}, "run_times": {"this_property": ["r²SCAN single point (28 atoms, 32 k-points, spin-polarised, light settings): 18 s on 16 vCPUs (AMD EPYC).", "r²SCAN single point with exchange couplings (28 atoms, 48 k-points, spin-polarised): 7.7 min on 16 vCPUs (Intel Xeon).", "UppASD, classical Heisenberg Monte Carlo temperature scan with the model's ground state and spin waves (8 spins and 590 couplings per cell, supercells of some thousands of spins): 2.0 min on 2 vCPUs (AMD EPYC).", "Together these used 2.2 vCPU-hours."]}}